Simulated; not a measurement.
{"formula": "PbSeO4", "space_group": "P2_1/c", "property": "orbital make-up of the electronic states", "method": {"name": "r²SCAN, with Löwdin's projections of the states", "program": "our DFT code", "known_error": "In our tests on 61 crystals, our DFT code and VASP agreed within 0.05 eV on a centre and 1 point on a share nine times in ten, but another choice of orbitals often changes a share by 10 to 60% of itself, and typically moves a centre by 0.1 eV, or by 0.3 for an early metal's d and 0.7 for a metal's p."}, "notes": ["Our DFT code projects the states on free atoms' orbitals, made orthogonal by Löwdin's method, and our own script averages over energy, so counts and shares are approximate.", "A shell's centre is the mean energy of the middle 80% of its filled states, over all its element's atoms, and its marks are the means around their 10% and 90% points. Its count includes its share of the bonds, so a formally empty shell has one too.", "What a shell has below the lowest energy that is counted, as in the 2s bands of N, O and F, is left out, so its count can be short.", "Energies are from the valence-band top, and states are counted down to −12 eV, or −17 for Pb 6s. A shell may have gaps between its marks, so its centre is a mean and needn't be a level. Weight in a distant band can pull a mark far out, and the centre too.", "The shares of the highest filled and the lowest empty state are means over any states that are degenerate with them. Those within 0.3 eV can differ, since a flatter band nearby can outweigh that state.", "The rest of the states lies in shells that aren't named, such as most elements' outer s, or in no orbital, as between the atoms.", "These states are calculated without spin–orbit coupling, which would split Pb 6p and Se 4p.", "The remaining notes are on the crystal's structure and ground state.", "The gap in r²SCAN is typically 20 to 30% too narrow, by our tests.", "With spin–orbit coupling a gap in r²SCAN is usually too narrow, so it needn't be nearer the real one than the gap without."], "structure": {"cell": {"a": 6.972, "b": 7.429, "c": 8.79, "beta": 127.31}, "sites": [["Pb", "4e", 0.1887, 0.1474, 0.285], ["Se", "4e", 0.3147, 0.6639, 0.1957], ["O", "4e", 0.136, 0.6582, 0.6193], ["O", "4e", 0.1883, 0.5039, 0.2359], ["O", "4e", 0.3462, 0.609, 0.0285], ["O", "4e", 0.4063, 0.207, 0.1178]], "relaxed_in": "r²SCAN", "starting_structure": "a measured one from the Crystallography Open Database"}, "values": {"filled_shells": {"Pb 6s": {"electrons_per_atom": 1.9, "centre_eV": -4.59, "lower_mark_eV": -7.2, "upper_mark_eV": -0.3}, "Pb 6p": {"electrons_per_atom": 0.8, "centre_eV": -3.33, "lower_mark_eV": -7.3, "upper_mark_eV": -1.3}, "Se 4p": {"electrons_per_atom": 1.4, "centre_eV": -5.35, "lower_mark_eV": -6.3, "upper_mark_eV": -3.7}, "O 2p": {"electrons_per_atom": 4.9, "centre_eV": -2.34, "lower_mark_eV": -6.1, "upper_mark_eV": -0.5}}, "shares_within_0.3_eV_of_the_valence_band_top_percent": {"O 2p": 76, "Pb 6s": 20, "Pb 6p": 1, "the rest": 2}, "shares_within_0.3_eV_of_the_conduction_band_bottom_percent": {"Pb 6p": 45, "O 2p": 24, "Se 4p": 2, "Pb 6s": 1, "the rest": 29}, "shares_of_the_highest_filled_state_percent": {"O 2p": 78, "Pb 6s": 19, "Pb 6p": 1, "the rest": 2}, "shares_of_the_lowest_empty_state_percent": {"Pb 6p": 48, "O 2p": 21, "Se 4p": 2, "the rest": 29}}, "ground_state": {"method": "r²SCAN", "program": "our DFT code", "energy_above_hull_meV_per_atom": 0, "magnetic_order": "none"}, "run_times": {"this_property": ["Our DFT code, r²SCAN single point with density of states (24 atoms, 4×4×4 k-mesh, 8×8×8 k-mesh for the density of states): 57 s on 16 vCPUs (AMD EPYC)."]}}